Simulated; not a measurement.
{"formula": "ZrRh3", "space_group": "Pm-3m", "property": "the elastic constants, and the bulk, shear and Young's moduli", "method": {"name": "small strains, starting from the crystal as relaxed in LAK", "program": "VASP 6.6.1", "run_in": "LAK", "as_run": ["VASP strained the relaxed crystal, in LAK."], "in_general": "The cell is strained slightly along each independent direction, its atoms are relaxed, and the elastic constants are read from the stresses, in the ground state's own method and magnetic order. The moduli are Hill's means for a dense polycrystal at 0 K. They say how a perfect crystal gives at first, and nothing of when it yields or breaks. Our DFT code, VASP or ABINIT gives the forces and stresses, and our own scripts fit the constants to them. Outside our DFT code they also relax the atoms, and they correct VASP's stress for its cutoff."}, "notes": ["VASP strained the relaxed crystal, in LAK."], "values": {"bulk_modulus_in_GPa": 195, "shear_modulus_in_GPa": 103, "Young's_modulus_in_GPa": 264}, "structure": {"cell": {"a": 3.995}, "sites": [["Zr", "1a", 0, 0, 0], ["Rh", "3c", 0, 0.5, 0.5]], "relaxed_in": "LAK", "starting_structure": "a measured one from the Crystallography Open Database"}, "notes_on_the_results": {"notes": ["Elastic constants in GPa (atoms relaxed under strains of about 2%): C₁₁ = 291, C₁₂ = 147, C₄₄ = 131.", "A polycrystal, by Hill's mean: bulk modulus 195 GPa, shear modulus 103 GPa, Young's modulus 264 GPa, Poisson's ratio 0.27."]}, "run_times": {"this_calculation": ["The learned potential PET-OMat, finite-difference Hessian to precondition DFT's relaxation, 2 runs (4 atoms): 1 s each on 4 vCPUs (Intel Xeon).", "VASP, LAK relaxation in a fixed cell for the elastic constants, 2 runs (4 atoms, 19×19×19 k-mesh, 1 step): 5.7 to 7.5 min each on 32 vCPUs.", "Together these used 7.0 vCPU-hours."]}}